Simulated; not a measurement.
{"material": "ScZn on Si(111)", "family": "metallic compounds on silicon and germanium", "design": {"semiconductor": "Si", "face": "(111)", "contact": "ScZn"}, "name": "ScZn on Si(111)", "semiconductor": "Si", "semiconductor_face": "(111)", "contact": "ScZn", "contact_structure": "relaxed from COD 1527719", "contact_space_group": "Pm-3m", "spin": "none, so any magnetic order is left out", "terminating_element": null, "segregated_element": null, "method": "Periodic cells of alternating semiconductor and contact, each with two interfaces and its own orientation of the contact, which takes the strain. The learned potential PET-MAD chose each cell's endings and arrangement. Our DFT code then relaxed all but the semiconductor's middle in r²SCAN (PAW, 480 eV). A barrier joins r²SCAN's Fermi level to the bulk's HSE06 band edges through the electrostatic potential in that middle, with spin–orbit coupling in the valence edge. It and the interface energy are means of the cell's two interfaces. The interface energy is against the bulk semiconductor and the strained contact, whose strain energy is the learned potential's, at the chemical potentials given, which are in the middle of any range that is left free, and against the pure element for any added atoms. That with no reservoir has each cell at the potentials that favour it least, of those that the two crystals allow. A relaxation has settled once its forces are under 0.12 eV/Å and the next step promises under 0.03 eV, or once they are under 0.35 eV/Å and two steps have gained under 0.03 eV.", "check_against_measurements": {"summary": "This method failed its comparison with measurements on such contacts. Against published barriers of 12 compound contacts on Si and Ge, half of them sputtered nitrides and most with one reading, it was 0.30 eV off (root mean square). The difference between two contacts was 0.36 eV off, which is worse than the 0.26 eV of predicting none, and had the right sign in only 7 of 18 pairs that differ by 0.2 eV or more. Three of the nitrides, including the worst miss, had an amorphous layer at the interface, which the calculation lacks, but it fails without them too. SiGe and interface energies are unchecked. So these values are this method's, and aren't known to be a real contact's.", "properties": {}}, "notes": ["every interface is clean and at 0 K; the search lets the outer 3 to 4 Å of each crystal mix, which for a reactive metal can take up most or all of the contact, as that may be only 11 Å thick", "the search is short and can miss the lowest arrangement, and the barriers have no image lowering or band bending", "the k-mesh is shifted to leave out the zone's centre, so states at a band's very edge aren't sampled; a negative barrier means that the Fermi level lies in the band, and its size is rough", "VASP supplied the band edges' small steps from the k-mesh to the true extrema, and the spin–orbit shift"], "caution": "Some of these results are doubtful; see the notes after them.", "electron_barrier_eV": 0.2, "hole_barrier_eV": 0.92, "hse06_band_gap_eV": 1.12, "interface_energy_J_per_m2": 0.03, "interface_energy_with_no_reservoir_J_per_m2": 0.28, "values_are": "means over the cells", "cells_without_a_result": 0, "barrier_standard_error_eV": 0.07, "barrier_standard_error_is": "from the 0.14 eV by which such a contact's cells usually scatter", "chemical_potentials_against_the_elements_eV": {"Si": 0.0, "Sc": -0.43, "Zn": -0.43}, "cells": [{"contact_face": "(210)", "contact_strains_percent": [3.3, 0.0], "area_angstrom2": 51.3, "formula": "Sc21Si57Zn15", "electron_barrier_eV": 0.18, "hole_barrier_eV": 0.94, "interface_energy_J_per_m2": -0.12, "depth_of_the_deepest_atom_whose_bonding_differs_from_the_bulks_angstrom": 4.0, "k_mesh": [4, 4, 1], "largest_force_eV_per_angstrom": 0.063, "relaxation_settled": true, "thickest_mixed_layer_angstrom": 2.5, "contact_atoms": 36, "contact_atoms_over_3.6_angstrom_from_the_semiconductors": 13, "structure_from_the_learned_potential": {"lattice_angstrom": [[0.0, 6.662, 0.0], [-7.693, 0.0, 0.0], [4.132, -2.934, 34.849]], "species": ["Sc", "Sc", "Zn", "Zn", "Sc", "Zn", "Sc", "Zn", "Si", "Si", "Si", "Si", "Si", "Si", "Sc", "Sc", "Sc", "Sc", "Si", "Si", "Si", "Si", "Si", "Si", "Si", "Si", "Si", "Si", "Si", "Si", "Si", "Si", "Si", "Si", "Si", "Si", "Si", "Si", "Si", "Si", "Si", "Si", "Si", "Si", "Si", "Si", "Si", "Si", "Si", "Si", "Si", "Si", "Si", "Si", "Si", "Si", "Si", "Si", "Si", "Si", "Si", "Si", "Si", "Si", "Si", "Si", "Sc", "Sc", "Sc", "Si", "Si", "Si", "Zn", "Sc", "Sc", "Zn", "Zn", "Sc", "Sc", "Zn", "Zn", "Sc", "Sc", "Zn", "Zn", "Sc", "Sc", "Zn", "Zn", "Sc", "Sc", "Zn", "Zn"], "cartesian_positions_angstrom": [[-7.226, 5.032, -14.997], [-6.706, 1.699, -14.794], [-1.44, 0.493, -14.588], [-1.459, 3.084, -14.494], [-3.843, 1.76, -13.702], [-5.455, 6.191, -13.396], [-2.915, 5.173, -13.478], [-5.551, 3.726, -12.911], [-7.768, 6.484, -12.517], [-0.246, 4.069, -12.299], [-5.887, 1.482, -11.853], [-2.42, 3.211, -11.865], [-2.081, 0.903, -11.853], [-4.092, 6.498, -11.483], [-6.238, 5.362, -10.392], [-0.213, 2.134, -10.215], [-1.893, 5.377, -10.18], [-3.961, 2.105, -9.926], [-5.864, 3.341, -8.354], [-7.711, -0.024, -8.33], [-3.86, 6.589, -8.267], [-1.943, 3.291, -8.226], [-5.791, 1.095, -7.491], [-1.949, 1.053, -7.455], [-7.736, 4.442, -7.453], [-3.907, 4.38, -7.465], [-5.77, 1.11, -5.104], [0.0, 4.442, -5.104], [-1.923, 1.11, -5.104], [-3.846, 4.442, -5.104], [-3.846, 2.221, -4.318], [-5.77, 5.552, -4.318], [0.0, 2.221, -4.318], [-1.923, 5.552, -4.318], [-3.846, 2.221, -1.963], [-5.77, 5.552, -1.963], [0.0, 2.221, -1.963], [-1.923, 5.552, -1.963], [-1.923, 3.331, -1.178], [-3.846, 6.662, -1.178], [-5.77, 3.331, -1.178], [0.0, 6.662, -1.178], [-1.923, 3.331, 1.178], [-3.846, 6.662, 1.178], [-5.77, 3.331, 1.178], [0.0, 6.662, 1.178], [0.0, 4.442, 1.963], [-1.923, 1.11, 1.963], [-3.846, 4.442, 1.963], [-5.77, 1.11, 1.963], [0.0, 4.442, 4.318], [-1.923, 1.11, 4.318], [-3.846, 4.442, 4.318], [-5.77, 1.11, 4.318], [-5.77, 5.552, 5.104], [0.0, 2.221, 5.104], [-1.923, 5.552, 5.104], [-3.846, 2.221, 5.104], [-1.95, 5.544, 7.432], [-3.793, 2.258, 7.436], [-5.859, 5.588, 7.46], [-7.643, 2.225, 7.488], [-3.963, 0.07, 8.279], [-1.88, 3.261, 8.371], [-5.665, 3.403, 8.338], [-0.061, 0.014, 8.4], [-2.14, 5.346, 10.039], [-7.213, 2.172, 10.408], [-6.26, 5.485, 10.502], [-4.321, 0.75, 10.592], [-4.435, 3.48, 10.636], [-0.693, 4.162, 12.015], [-0.757, 0.157, 12.056], [-2.657, 2.196, 12.178], [-3.449, 5.461, 12.571], [-5.568, 0.748, 12.877], [-5.509, 3.519, 12.887], [-0.041, 2.196, 13.917], [-7.338, 5.507, 14.139], [-2.162, 3.988, 14.687], [-2.148, 0.351, 14.622], [-4.427, 2.157, 15.19], [-4.508, 5.489, 15.416], [-6.789, 3.663, 16.154], [-6.784, 0.699, 16.133], [-1.483, 2.16, 16.831], [-1.276, 5.517, 16.983], [-3.614, 3.944, 17.644], [-3.62, 0.386, 17.615], [-5.853, 2.176, 18.263], [-6.058, 5.539, 18.197], [-0.536, 3.593, 19.061], [-0.536, 0.772, 19.182]]}, "structure_relaxed_in_r2scan": {"lattice_angstrom": [[0.0, 6.662, 0.0], [-7.693, 0.0, 0.0], [4.189, -2.883, 34.915]], "species": ["Sc", "Sc", "Zn", "Zn", "Sc", "Zn", "Sc", "Zn", "Si", "Si", "Si", "Si", "Si", "Si", "Sc", "Sc", "Sc", "Sc", "Si", "Si", "Si", "Si", "Si", "Si", "Si", "Si", "Si", "Si", "Si", "Si", "Si", "Si", "Si", "Si", "Si", "Si", "Si", "Si", "Si", "Si", "Si", "Si", "Si", "Si", "Si", "Si", "Si", "Si", "Si", "Si", "Si", "Si", "Si", "Si", "Si", "Si", "Si", "Si", "Si", "Si", "Si", "Si", "Si", "Si", "Si", "Si", "Sc", "Sc", "Sc", "Si", "Si", "Si", "Zn", "Sc", "Sc", "Zn", "Zn", "Sc", "Sc", "Zn", "Zn", "Sc", "Sc", "Zn", "Zn", "Sc", "Sc", "Zn", "Zn", "Sc", "Sc", "Zn", "Zn"], "cartesian_positions_angstrom": [[-7.23, 4.996, -15.026], [-6.772, 1.659, -14.884], [-1.475, 0.43, -14.632], [-1.522, 3.066, -14.569], [-3.882, 1.721, -13.753], [-5.505, 6.187, -13.443], [-3.022, 5.119, -13.568], [-5.631, 3.662, -13.022], [-7.809, 6.514, -12.554], [-0.304, 4.048, -12.37], [-5.927, 1.446, -11.901], [-2.423, 3.165, -11.947], [-2.153, 0.841, -11.95], [-4.13, 6.416, -11.515], [-6.305, 5.35, -10.515], [-0.294, 2.054, -10.336], [-1.894, 5.374, -10.302], [-3.956, 2.055, -10.045], [-5.837, 3.335, -8.36], [-7.724, -0.04, -8.336], [-3.846, 6.608, -8.267], [-1.943, 3.302, -8.271], [-5.793, 1.082, -7.491], [-1.945, 1.061, -7.449], [-7.729, 4.411, -7.449], [-3.897, 4.394, -7.467], [-5.77, 1.11, -5.104], [0.0, 4.442, -5.104], [-1.923, 1.11, -5.104], [-3.846, 4.442, -5.104], [-3.846, 2.221, -4.318], [-5.77, 5.552, -4.318], [0.0, 2.221, -4.318], [-1.923, 5.552, -4.318], [-3.846, 2.221, -1.963], [-5.77, 5.552, -1.963], [0.0, 2.221, -1.963], [-1.923, 5.552, -1.963], [-1.923, 3.331, -1.178], [-3.846, 6.662, -1.178], [-5.77, 3.331, -1.178], [0.0, 6.662, -1.178], [-1.923, 3.331, 1.178], [-3.846, 6.662, 1.178], [-5.77, 3.331, 1.178], [0.0, 6.662, 1.178], [0.0, 4.442, 1.963], [-1.923, 1.11, 1.963], [-3.846, 4.442, 1.963], [-5.77, 1.11, 1.963], [0.0, 4.442, 4.318], [-1.923, 1.11, 4.318], [-3.846, 4.442, 4.318], [-5.77, 1.11, 4.318], [-5.77, 5.552, 5.104], [0.0, 2.221, 5.104], [-1.923, 5.552, 5.104], [-3.846, 2.221, 5.104], [-1.939, 5.555, 7.42], [-3.787, 2.299, 7.443], [-5.853, 5.593, 7.462], [-7.649, 2.244, 7.483], [-3.964, 0.098, 8.272], [-1.86, 3.295, 8.388], [-5.675, 3.408, 8.379], [-0.052, 0.02, 8.377], [-2.18, 5.432, 10.023], [-7.23, 2.158, 10.422], [-6.242, 5.496, 10.52], [-4.383, 0.809, 10.545], [-4.39, 3.534, 10.616], [-0.743, 4.141, 12.009], [-0.784, 0.14, 12.06], [-2.75, 2.139, 12.212], [-3.396, 5.421, 12.563], [-5.564, 0.684, 12.927], [-5.464, 3.504, 12.879], [-0.043, 2.179, 13.924], [-7.37, 5.473, 14.127], [-2.165, 3.968, 14.703], [-2.141, 0.328, 14.633], [-4.446, 2.139, 15.189], [-4.531, 5.468, 15.431], [-6.814, 3.652, 16.184], [-6.797, 0.673, 16.139], [-1.509, 2.139, 16.843], [-1.295, 5.506, 16.983], [-3.612, 3.949, 17.67], [-3.641, 0.352, 17.642], [-5.82, 2.16, 18.277], [-6.067, 5.513, 18.219], [-0.523, 3.583, 19.064], [-0.507, 0.757, 19.16]]}}, {"contact_face": "(100)", "contact_strains_percent": [0.0, -3.8], "area_angstrom2": 64.1, "formula": "Sc31Si75Zn25", "electron_barrier_eV": 0.14, "hole_barrier_eV": 0.98, "interface_energy_J_per_m2": -0.02, "depth_of_the_deepest_atom_whose_bonding_differs_from_the_bulks_angstrom": 4.0, "k_mesh": [4, 4, 1], "largest_force_eV_per_angstrom": 0.115, "relaxation_settled": true, "thickest_mixed_layer_angstrom": 3.0, "contact_atoms": 56, "contact_atoms_over_3.6_angstrom_from_the_semiconductors": 36, "structure_from_the_learned_potential": {"lattice_angstrom": [[0.0, 6.662, 0.0], [-9.616, -3.331, 0.0], [0.521, 1.377, 39.77]], "species": ["Zn", "Zn", "Zn", "Zn", "Zn", "Zn", "Zn", "Sc", "Sc", "Sc", "Sc", "Sc", "Si", "Si", "Si", "Si", "Si", "Si", "Si", "Si", "Si", "Si", "Si", "Si", "Si", "Si", "Si", "Si", "Si", "Si", "Si", "Si", "Si", "Si", "Si", "Si", "Si", "Si", "Si", "Si", "Si", "Si", "Si", "Si", "Si", "Si", "Si", "Si", "Si", "Si", "Si", "Si", "Si", "Si", "Si", "Si", "Si", "Si", "Si", "Si", "Si", "Si", "Si", "Si", "Si", "Si", "Si", "Si", "Si", "Si", "Si", "Si", "Si", "Si", "Si", "Si", "Si", "Si", "Si", "Si", "Si", "Si", "Sc", "Sc", "Sc", "Si", "Si", "Si", "Si", "Sc", "Sc", "Sc", "Sc", "Sc", "Si", "Zn", "Zn", "Zn", "Zn", "Zn", "Zn", "Sc", "Sc", "Sc", "Sc", "Sc", "Sc", "Zn", "Zn", "Zn", "Zn", "Zn", "Zn", "Sc", "Sc", "Sc", "Sc", "Sc", "Sc", "Zn", "Zn", "Zn", "Zn", "Zn", "Zn", "Sc", "Sc", "Sc", "Sc", "Sc", "Sc"], "cartesian_positions_angstrom": [[-5.403, -1.465, -15.303], [-2.278, 5.194, -15.301], [-8.639, -1.695, -15.208], [-8.659, 1.628, -15.209], [-2.098, 1.367, -15.159], [-5.578, 1.371, -15.162], [-3.835, 2.838, -14.002], [-6.489, 3.433, -13.462], [-1.183, 3.429, -13.465], [-3.841, -0.072, -13.374], [-0.197, 0.019, -13.331], [-7.479, 0.023, -13.33], [-3.836, 2.278, -11.57], [-1.904, 5.512, -11.493], [-5.77, -1.148, -11.491], [-9.528, -1.153, -11.439], [-7.76, 2.179, -11.438], [-3.837, 0.001, -10.642], [-5.781, 3.305, -10.61], [-1.892, 3.303, -10.612], [-0.023, 6.638, -10.531], [-7.651, -0.024, -10.53], [-3.84, 0.011, -8.272], [-1.916, 3.333, -8.257], [-5.764, 3.334, -8.256], [-0.001, 6.665, -8.2], [-7.678, 0.004, -8.2], [-3.84, 4.449, -7.481], [-1.927, 1.12, -7.463], [-5.754, 1.121, -7.463], [-0.0, 4.438, -7.457], [-7.681, -2.224, -7.457], [-7.693, -2.221, -5.104], [-3.846, 4.442, -5.104], [-5.77, 1.11, -5.104], [0.0, 4.442, -5.104], [-1.923, 1.11, -5.104], [-5.77, -1.11, -4.318], [-1.923, 5.552, -4.318], [-3.846, 2.221, -4.318], [-7.693, 2.221, -4.318], [0.0, 2.221, -4.318], [-5.77, -1.11, -1.963], [-1.923, 5.552, -1.963], [-3.846, 2.221, -1.963], [-7.693, 2.221, -1.963], [0.0, 2.221, -1.963], [-3.846, 0.0, -1.178], [0.0, 6.662, -1.178], [-1.923, 3.331, -1.178], [-5.77, 3.331, -1.178], [-7.693, 0.0, -1.178], [-3.846, 0.0, 1.178], [0.0, 6.662, 1.178], [-1.923, 3.331, 1.178], [-5.77, 3.331, 1.178], [-7.693, 0.0, 1.178], [-1.923, 1.11, 1.963], [-7.693, -2.221, 1.963], [0.0, 4.442, 1.963], [-3.846, 4.442, 1.963], [-5.77, 1.11, 1.963], [-1.923, 1.11, 4.318], [-7.693, -2.221, 4.318], [0.0, 4.442, 4.318], [-3.846, 4.442, 4.318], [-5.77, 1.11, 4.318], [0.0, 2.221, 5.104], [-5.77, -1.11, 5.104], [-7.693, 2.221, 5.104], [-1.923, 5.552, 5.104], [-3.846, 2.221, 5.104], [-1.986, 5.529, 7.409], [-5.845, -1.05, 7.427], [-9.623, -1.133, 7.469], [-3.857, 2.242, 7.488], [-7.73, 2.232, 7.497], [-3.859, -0.01, 8.248], [-1.865, 3.355, 8.278], [-0.141, -0.017, 8.307], [-5.748, 3.378, 8.394], [-7.788, 0.013, 8.42], [-5.694, -0.815, 10.074], [-7.856, 2.464, 10.241], [-3.13, 1.546, 10.396], [-1.014, 6.193, 10.566], [-1.349, 3.673, 10.583], [-5.275, 3.261, 10.83], [-8.026, -0.192, 11.196], [-3.304, 4.919, 12.135], [-0.511, 1.468, 12.426], [-6.079, 1.278, 12.61], [-9.574, 1.434, 12.668], [-6.699, -2.041, 12.678], [-3.257, 1.271, 13.138], [-4.71, 3.197, 14.293], [-4.763, -0.527, 14.342], [-8.152, 3.026, 14.334], [-1.863, 3.214, 14.33], [-8.142, -0.311, 14.298], [-1.781, -0.452, 14.363], [-6.462, -1.987, 15.996], [-0.093, 1.363, 15.952], [-3.332, 1.357, 15.986], [-6.546, 1.35, 15.965], [-0.146, 4.668, 16.034], [-3.294, 4.676, 16.262], [-4.96, 2.956, 17.764], [-8.117, 3.034, 17.706], [-1.673, -0.228, 17.747], [-4.957, -0.256, 17.754], [-8.115, -0.329, 17.713], [-1.675, 2.933, 17.764], [-6.532, -1.972, 19.436], [-0.109, 1.35, 19.48], [-3.32, 1.342, 19.451], [-6.524, 1.347, 19.473], [-0.098, 4.692, 19.42], [-3.311, 4.672, 19.474], [-4.94, 3.094, 21.158], [-8.121, 3.003, 21.157], [-1.731, -0.39, 21.192], [-4.901, -0.389, 21.193], [-8.134, -0.318, 21.157], [-1.691, 3.096, 21.158], [-6.532, -2.006, 22.939], [-0.087, 1.326, 22.823], [-3.315, 1.417, 22.726], [-6.546, 1.327, 22.822], [-0.111, 4.656, 22.939], [-3.321, 4.664, 23.053]]}, "structure_relaxed_in_r2scan": {"lattice_angstrom": [[0.0, 6.662, 0.0], [-9.616, -3.331, 0.0], [0.522, 1.405, 39.795]], "species": ["Zn", "Zn", "Zn", "Zn", "Zn", "Zn", "Zn", "Sc", "Sc", "Sc", "Sc", "Sc", "Si", "Si", "Si", "Si", "Si", "Si", "Si", "Si", "Si", "Si", "Si", "Si", "Si", "Si", "Si", "Si", "Si", "Si", "Si", "Si", "Si", "Si", "Si", "Si", "Si", "Si", "Si", "Si", "Si", "Si", "Si", "Si", "Si", "Si", "Si", "Si", "Si", "Si", "Si", "Si", "Si", "Si", "Si", "Si", "Si", "Si", "Si", "Si", "Si", "Si", "Si", "Si", "Si", "Si", "Si", "Si", "Si", "Si", "Si", "Si", "Si", "Si", "Si", "Si", "Si", "Si", "Si", "Si", "Si", "Si", "Sc", "Sc", "Sc", "Si", "Si", "Si", "Si", "Sc", "Sc", "Sc", "Sc", "Sc", "Si", "Zn", "Zn", "Zn", "Zn", "Zn", "Zn", "Sc", "Sc", "Sc", "Sc", "Sc", "Sc", "Zn", "Zn", "Zn", "Zn", "Zn", "Zn", "Sc", "Sc", "Sc", "Sc", "Sc", "Sc", "Zn", "Zn", "Zn", "Zn", "Zn", "Zn", "Sc", "Sc", "Sc", "Sc", "Sc", "Sc"], "cartesian_positions_angstrom": [[-5.304, -1.536, -15.323], [-2.36, 5.132, -15.313], [-8.654, -1.735, -15.217], [-8.636, 1.6, -15.211], [-2.082, 1.374, -15.164], [-5.595, 1.362, -15.158], [-3.844, 2.836, -14.052], [-6.456, 3.423, -13.428], [-1.245, 3.437, -13.41], [-3.83, -0.052, -13.372], [-0.164, -0.01, -13.312], [-7.518, -0.008, -13.314], [-3.843, 2.292, -11.595], [-1.896, 5.522, -11.474], [-5.793, -1.149, -11.482], [-9.529, -1.144, -11.441], [-7.765, 2.185, -11.434], [-3.845, 0.005, -10.643], [-5.779, 3.302, -10.6], [-1.905, 3.305, -10.601], [-0.017, 6.647, -10.522], [-7.662, -0.018, -10.521], [-3.844, 0.013, -8.277], [-1.923, 3.337, -8.254], [-5.762, 3.337, -8.253], [-0.004, 6.672, -8.198], [-7.68, 0.01, -8.197], [-3.842, 4.45, -7.477], [-1.932, 1.119, -7.461], [-5.754, 1.121, -7.46], [-0.004, 4.439, -7.457], [-7.68, -2.223, -7.456], [-7.693, -2.221, -5.104], [-3.846, 4.442, -5.104], [-5.77, 1.11, -5.104], [0.0, 4.442, -5.104], [-1.923, 1.11, -5.104], [-5.77, -1.11, -4.318], [-1.923, 5.552, -4.318], [-3.846, 2.221, -4.318], [-7.693, 2.221, -4.318], [0.0, 2.221, -4.318], [-5.77, -1.11, -1.963], [-1.923, 5.552, -1.963], [-3.846, 2.221, -1.963], [-7.693, 2.221, -1.963], [0.0, 2.221, -1.963], [-3.846, 0.0, -1.178], [0.0, 6.662, -1.178], [-1.923, 3.331, -1.178], [-5.77, 3.331, -1.178], [-7.693, 0.0, -1.178], [-3.846, 0.0, 1.178], [0.0, 6.662, 1.178], [-1.923, 3.331, 1.178], [-5.77, 3.331, 1.178], [-7.693, 0.0, 1.178], [-1.923, 1.11, 1.963], [-7.693, -2.221, 1.963], [0.0, 4.442, 1.963], [-3.846, 4.442, 1.963], [-5.77, 1.11, 1.963], [-1.923, 1.11, 4.318], [-7.693, -2.221, 4.318], [0.0, 4.442, 4.318], [-3.846, 4.442, 4.318], [-5.77, 1.11, 4.318], [0.0, 2.221, 5.104], [-5.77, -1.11, 5.104], [-7.693, 2.221, 5.104], [-1.923, 5.552, 5.104], [-3.846, 2.221, 5.104], [-1.991, 5.549, 7.416], [-5.852, -1.062, 7.415], [-9.62, -1.119, 7.479], [-3.876, 2.244, 7.48], [-7.734, 2.227, 7.469], [-3.884, -0.003, 8.245], [-1.876, 3.366, 8.286], [-0.128, -0.02, 8.309], [-5.768, 3.361, 8.387], [-7.764, 0.015, 8.398], [-5.709, -0.825, 10.091], [-7.865, 2.422, 10.234], [-3.1, 1.559, 10.418], [-1.024, 6.21, 10.567], [-1.258, 3.687, 10.573], [-5.273, 3.235, 10.812], [-8.042, -0.223, 11.258], [-3.32, 4.846, 12.163], [-0.494, 1.468, 12.435], [-6.131, 1.288, 12.622], [-9.57, 1.472, 12.69], [-6.678, -2.065, 12.694], [-3.249, 1.288, 13.129], [-4.716, 3.156, 14.286], [-4.774, -0.492, 14.329], [-8.153, 3.038, 14.361], [-1.843, 3.182, 14.36], [-8.15, -0.326, 14.285], [-1.787, -0.437, 14.337], [-6.456, -1.981, 16.011], [-0.097, 1.353, 15.976], [-3.332, 1.349, 16.018], [-6.546, 1.344, 15.962], [-0.149, 4.671, 16.044], [-3.301, 4.686, 16.241], [-4.958, 2.96, 17.798], [-8.112, 3.036, 17.714], [-1.674, -0.238, 17.791], [-4.958, -0.26, 17.772], [-8.116, -0.335, 17.719], [-1.676, 2.946, 17.791], [-6.543, -1.974, 19.453], [-0.102, 1.342, 19.492], [-3.314, 1.344, 19.484], [-6.529, 1.342, 19.483], [-0.082, 4.695, 19.431], [-3.311, 4.672, 19.465], [-4.974, 3.09, 21.143], [-8.109, 3.001, 21.187], [-1.711, -0.399, 21.169], [-4.907, -0.39, 21.187], [-8.139, -0.321, 21.193], [-1.653, 3.106, 21.134], [-6.518, -2.009, 22.955], [-0.105, 1.316, 22.845], [-3.304, 1.437, 22.699], [-6.526, 1.315, 22.849], [-0.106, 4.664, 22.953], [-3.311, 4.649, 22.99]]}}, {"contact_face": "(110)", "contact_strains_percent": [2.1, 0.0], "area_angstrom2": 64.1, "formula": "Sc24Si82Zn22", "electron_barrier_eV": 0.27, "hole_barrier_eV": 0.85, "interface_energy_J_per_m2": 0.07, "k_mesh": [4, 4, 1], "largest_force_eV_per_angstrom": 0.045, "relaxation_settled": true, "thickest_mixed_layer_angstrom": 0.3, "contact_atoms": 46, "contact_atoms_over_3.6_angstrom_from_the_semiconductors": 24, "structure_from_the_learned_potential": {"lattice_angstrom": [[0.0, 6.662, 0.0], [-9.616, -3.331, 0.0], [0.702, -0.782, 39.029]], "species": ["Sc", "Sc", "Zn", "Zn", "Sc", "Sc", "Zn", "Zn", "Zn", "Zn", "Si", "Zn", "Sc", "Sc", "Sc", "Sc", "Si", "Si", "Si", "Si", "Si", "Si", "Si", "Si", "Si", "Si", "Si", "Si", "Si", "Si", "Si", "Si", "Si", "Si", "Si", "Si", "Si", "Si", "Si", "Si", "Si", "Si", "Si", "Si", "Si", "Si", "Si", "Si", "Si", "Si", "Si", "Si", "Si", "Si", "Si", "Si", "Si", "Si", "Si", "Si", "Si", "Si", "Si", "Si", "Si", "Si", "Si", "Si", "Si", "Si", "Si", "Si", "Si", "Si", "Si", "Si", "Si", "Si", "Si", "Si", "Si", "Si", "Si", "Si", "Si", "Si", "Si", "Si", "Si", "Si", "Si", "Si", "Si", "Si", "Si", "Si", "Sc", "Sc", "Sc", "Sc", "Zn", "Si", "Zn", "Zn", "Zn", "Zn", "Sc", "Sc", "Zn", "Zn", "Sc", "Sc", "Sc", "Zn", "Sc", "Zn", "Sc", "Zn", "Sc", "Zn", "Sc", "Zn", "Sc", "Zn", "Sc", "Zn", "Sc", "Zn"], "cartesian_positions_angstrom": [[-1.543, 3.71, -16.045], [-6.359, 3.748, -16.041], [-8.796, -1.291, -15.988], [-3.861, -1.255, -15.974], [-1.561, 0.425, -16.002], [-6.342, 0.387, -15.982], [-3.968, 2.036, -15.929], [-8.734, 2.071, -15.882], [-1.67, 5.261, -13.851], [-6.555, 2.135, -13.8], [-6.481, -1.323, -13.775], [-1.625, 2.194, -13.714], [-4.124, 3.732, -13.578], [-8.714, 0.33, -13.54], [-8.941, -2.93, -13.494], [-4.022, 0.319, -13.471], [-7.648, 2.165, -11.477], [-5.77, -1.173, -11.461], [-1.921, 5.521, -11.469], [-0.06, 2.177, -11.422], [-3.78, 2.153, -11.392], [-5.725, 3.266, -10.618], [-7.702, -0.051, -10.618], [-9.599, 3.288, -10.606], [-3.834, -0.049, -10.583], [-1.924, 3.325, -10.548], [-5.757, 3.341, -8.256], [-7.696, 0.01, -8.255], [-9.598, 3.338, -8.248], [-3.849, 0.001, -8.231], [-1.918, 3.344, -8.213], [-7.68, -2.21, -7.468], [-5.773, 1.123, -7.468], [-1.914, 1.116, -7.466], [-9.608, 1.12, -7.458], [-3.845, 4.443, -7.452], [-7.693, -2.221, -5.104], [-3.846, 4.442, -5.104], [-5.77, 1.11, -5.104], [0.0, 4.442, -5.104], [-1.923, 1.11, -5.104], [-5.77, -1.11, -4.318], [-1.923, 5.552, -4.318], [-3.846, 2.221, -4.318], [-7.693, 2.221, -4.318], [0.0, 2.221, -4.318], [-5.77, -1.11, -1.963], [-1.923, 5.552, -1.963], [-3.846, 2.221, -1.963], [-7.693, 2.221, -1.963], [0.0, 2.221, -1.963], [-3.846, 0.0, -1.178], [0.0, 6.662, -1.178], [-1.923, 3.331, -1.178], [-5.77, 3.331, -1.178], [-7.693, 0.0, -1.178], [-3.846, 0.0, 1.178], [0.0, 6.662, 1.178], [-1.923, 3.331, 1.178], [-5.77, 3.331, 1.178], [-7.693, 0.0, 1.178], [-1.923, 1.11, 1.963], [-7.693, -2.221, 1.963], [0.0, 4.442, 1.963], [-3.846, 4.442, 1.963], [-5.77, 1.11, 1.963], [-1.923, 1.11, 4.318], [-7.693, -2.221, 4.318], [0.0, 4.442, 4.318], [-3.846, 4.442, 4.318], [-5.77, 1.11, 4.318], [0.0, 2.221, 5.104], [-5.77, -1.11, 5.104], [-7.693, 2.221, 5.104], [-1.923, 5.552, 5.104], [-3.846, 2.221, 5.104], [-5.774, -1.112, 7.452], [-0.009, 2.211, 7.458], [-7.703, 2.213, 7.47], [-3.844, 2.207, 7.469], [-1.936, 5.542, 7.469], [-7.7, -0.014, 8.213], [-5.767, 3.331, 8.229], [-0.018, 6.657, 8.248], [-1.921, 3.322, 8.252], [-3.861, -0.012, 8.252], [-7.696, 0.007, 10.55], [-5.784, 3.382, 10.583], [-0.021, 0.045, 10.609], [-1.913, 3.38, 10.616], [-3.894, 0.067, 10.615], [-5.84, 1.178, 11.391], [-9.561, 1.154, 11.422], [-7.7, -2.19, 11.47], [-3.844, 4.502, 11.455], [-1.973, 1.164, 11.477], [-5.594, 3.01, 13.466], [-0.68, 6.259, 13.497], [-0.916, 3.0, 13.54], [-5.506, -0.404, 13.578], [-7.998, 1.145, 13.717], [-3.147, 4.662, 13.77], [-3.07, 1.184, 13.801], [-7.957, -1.94, 13.851], [-0.882, 1.256, 15.882], [-5.649, 1.293, 15.925], [-3.276, 2.94, 15.978], [-8.056, 2.898, 16.006], [-5.761, 4.585, 15.975], [-0.821, 4.621, 15.988], [-3.259, -0.423, 16.041], [-8.077, -0.383, 16.043], [-0.84, 6.283, 18.314], [-8.066, 1.279, 18.377], [-5.652, -0.381, 18.303], [-3.238, 4.583, 18.372], [-0.851, 2.934, 18.314], [-8.037, -2.068, 18.362], [-5.649, 2.938, 18.334], [-3.249, 1.29, 18.345], [-3.269, -0.393, 20.693], [-0.884, 4.618, 20.668], [-8.069, -0.39, 20.715], [-5.684, 4.626, 20.657], [-3.268, 2.926, 20.723], [-0.855, 1.266, 20.655], [-8.079, 2.924, 20.714], [-5.672, 1.259, 20.684]]}, "structure_relaxed_in_r2scan": {"lattice_angstrom": [[0.0, 6.662, 0.0], [-9.616, -3.331, 0.0], [0.688, -0.776, 39.037]], "species": ["Sc", "Sc", "Zn", "Zn", "Sc", "Sc", "Zn", "Zn", "Zn", "Zn", "Si", "Zn", "Sc", "Sc", "Sc", "Sc", "Si", "Si", "Si", "Si", "Si", "Si", "Si", "Si", "Si", "Si", "Si", "Si", "Si", "Si", "Si", "Si", "Si", "Si", "Si", "Si", "Si", "Si", "Si", "Si", "Si", "Si", "Si", "Si", "Si", "Si", "Si", "Si", "Si", "Si", "Si", "Si", "Si", "Si", "Si", "Si", "Si", "Si", "Si", "Si", "Si", "Si", "Si", "Si", "Si", "Si", "Si", "Si", "Si", "Si", "Si", "Si", "Si", "Si", "Si", "Si", "Si", "Si", "Si", "Si", "Si", "Si", "Si", "Si", "Si", "Si", "Si", "Si", "Si", "Si", "Si", "Si", "Si", "Si", "Si", "Si", "Sc", "Sc", "Sc", "Sc", "Zn", "Si", "Zn", "Zn", "Zn", "Zn", "Sc", "Sc", "Zn", "Zn", "Sc", "Sc", "Sc", "Zn", "Sc", "Zn", "Sc", "Zn", "Sc", "Zn", "Sc", "Zn", "Sc", "Zn", "Sc", "Zn", "Sc", "Zn"], "cartesian_positions_angstrom": [[-1.504, 3.71, -16.083], [-6.336, 3.741, -16.067], [-8.8, -1.296, -15.952], [-3.828, -1.258, -15.992], [-1.542, 0.422, -16.032], [-6.32, 0.397, -15.981], [-3.934, 2.028, -15.956], [-8.687, 2.072, -15.889], [-1.649, 5.25, -13.881], [-6.553, 2.201, -13.801], [-6.48, -1.392, -13.781], [-1.564, 2.188, -13.785], [-4.042, 3.71, -13.636], [-8.679, 0.326, -13.551], [-8.993, -2.962, -13.499], [-4.002, 0.332, -13.494], [-7.662, 2.173, -11.464], [-5.8, -1.173, -11.473], [-1.935, 5.509, -11.513], [-0.084, 2.18, -11.435], [-3.824, 2.172, -11.391], [-5.755, 3.271, -10.591], [-7.722, -0.057, -10.605], [-9.629, 3.278, -10.608], [-3.839, -0.051, -10.596], [-1.945, 3.324, -10.561], [-5.771, 3.347, -8.238], [-7.706, 0.01, -8.247], [-9.613, 3.337, -8.25], [-3.859, 0.001, -8.237], [-1.931, 3.343, -8.22], [-7.694, -2.213, -7.462], [-5.78, 1.12, -7.466], [-1.926, 1.113, -7.467], [-9.623, 1.117, -7.457], [-3.851, 4.444, -7.449], [-7.693, -2.221, -5.104], [-3.846, 4.442, -5.104], [-5.77, 1.11, -5.104], [0.0, 4.442, -5.104], [-1.923, 1.11, -5.104], [-5.77, -1.11, -4.318], [-1.923, 5.552, -4.318], [-3.846, 2.221, -4.318], [-7.693, 2.221, -4.318], [0.0, 2.221, -4.318], [-5.77, -1.11, -1.963], [-1.923, 5.552, -1.963], [-3.846, 2.221, -1.963], [-7.693, 2.221, -1.963], [0.0, 2.221, -1.963], [-3.846, 0.0, -1.178], [0.0, 6.662, -1.178], [-1.923, 3.331, -1.178], [-5.77, 3.331, -1.178], [-7.693, 0.0, -1.178], [-3.846, 0.0, 1.178], [0.0, 6.662, 1.178], [-1.923, 3.331, 1.178], [-5.77, 3.331, 1.178], [-7.693, 0.0, 1.178], [-1.923, 1.11, 1.963], [-7.693, -2.221, 1.963], [0.0, 4.442, 1.963], [-3.846, 4.442, 1.963], [-5.77, 1.11, 1.963], [-1.923, 1.11, 4.318], [-7.693, -2.221, 4.318], [0.0, 4.442, 4.318], [-3.846, 4.442, 4.318], [-5.77, 1.11, 4.318], [0.0, 2.221, 5.104], [-5.77, -1.11, 5.104], [-7.693, 2.221, 5.104], [-1.923, 5.552, 5.104], [-3.846, 2.221, 5.104], [-5.766, -1.114, 7.449], [0.006, 2.212, 7.456], [-7.691, 2.216, 7.466], [-3.837, 2.21, 7.465], [-1.922, 5.542, 7.462], [-7.686, -0.014, 8.219], [-5.758, 3.329, 8.235], [-0.003, 6.654, 8.248], [-1.911, 3.319, 8.245], [-3.845, -0.017, 8.236], [-7.672, 0.004, 10.56], [-5.778, 3.378, 10.594], [0.011, 0.049, 10.605], [-1.894, 3.384, 10.602], [-3.862, 0.057, 10.589], [-5.793, 1.156, 11.39], [-9.532, 1.147, 11.434], [-7.683, -2.182, 11.51], [-3.816, 4.5, 11.47], [-1.956, 1.154, 11.462], [-5.616, 2.995, 13.493], [-0.626, 6.29, 13.496], [-0.944, 3.002, 13.549], [-5.58, -0.383, 13.635], [-8.057, 1.139, 13.782], [-3.143, 4.722, 13.777], [-3.069, 1.124, 13.798], [-7.971, -1.925, 13.878], [-0.93, 1.253, 15.885], [-5.683, 1.298, 15.954], [-3.297, 2.929, 15.978], [-8.075, 2.904, 16.029], [-5.789, 4.584, 15.99], [-0.816, 4.622, 15.95], [-3.281, -0.415, 16.064], [-8.113, -0.385, 16.08], [-0.844, 6.286, 18.308], [-8.058, 1.286, 18.375], [-5.655, -0.378, 18.301], [-3.268, 4.579, 18.387], [-0.862, 2.937, 18.31], [-8.022, -2.072, 18.371], [-5.647, 2.944, 18.344], [-3.239, 1.3, 18.338], [-3.28, -0.396, 20.69], [-0.903, 4.621, 20.663], [-8.064, -0.389, 20.724], [-5.658, 4.632, 20.646], [-3.271, 2.927, 20.733], [-0.868, 1.262, 20.658], [-8.083, 2.925, 20.726], [-5.687, 1.249, 20.696]]}}, {"contact_face": "(100)", "contact_strains_percent": [1.1, 0.0], "area_angstrom2": 89.7, "formula": "Sc38Si103Zn33", "electron_barrier_eV": 0.2, "hole_barrier_eV": 0.92, "interface_energy_J_per_m2": 0.2, "rough_electron_barriers_at_the_semiconductors_upper_and_lower_faces_from_the_field_in_its_middle_eV": [0.14, 0.27], "k_mesh": [4, 2, 1], "largest_force_eV_per_angstrom": 0.094, "relaxation_settled": true, "thickest_mixed_layer_angstrom": 1.6, "contact_atoms": 71, "contact_atoms_over_3.6_angstrom_from_the_semiconductors": 47, "structure_from_the_learned_potential": {"lattice_angstrom": [[0.0, 6.662, 0.0], [-13.463, -3.331, 0.0], [5.747, -1.329, 37.769]], "species": ["Zn", "Zn", "Zn", "Zn", "Zn", "Zn", "Zn", "Zn", "Si", "Sc", "Sc", "Sc", "Sc", "Sc", "Si", "Sc", "Si", "Si", "Sc", "Si", "Si", "Si", "Si", "Si", "Si", "Si", "Si", "Si", "Si", "Si", "Si", "Si", "Si", "Si", "Si", "Si", "Si", "Si", "Si", "Si", "Si", "Si", "Si", "Si", "Si", "Si", "Si", "Si", "Si", "Si", "Si", "Si", "Si", "Si", "Si", "Si", "Si", "Si", "Si", "Si", "Si", "Si", "Si", "Si", "Si", "Si", "Si", "Si", "Si", "Si", "Si", "Si", "Si", "Si", "Si", "Si", "Si", "Si", "Si", "Si", "Si", "Si", "Si", "Si", "Si", "Si", "Si", "Si", "Si", "Si", "Si", "Si", "Si", "Si", "Si", "Si", "Si", "Si", "Si", "Si", "Si", "Si", "Si", "Si", "Si", "Si", "Si", "Si", "Si", "Si", "Si", "Si", "Si", "Si", "Si", "Si", "Si", "Si", "Sc", "Sc", "Sc", "Sc", "Sc", "Sc", "Sc", "Zn", "Zn", "Zn", "Zn", "Zn", "Zn", "Zn", "Zn", "Zn", "Sc", "Sc", "Sc", "Sc", "Sc", "Sc", "Sc", "Sc", "Zn", "Zn", "Zn", "Zn", "Zn", "Zn", "Zn", "Zn", "Sc", "Sc", "Sc", "Sc", "Sc", "Sc", "Sc", "Sc", "Zn", "Zn", "Zn", "Zn", "Zn", "Zn", "Zn", "Zn", "Sc", "Sc", "Sc", "Sc", "Sc", "Sc", "Sc", "Sc"], "cartesian_positions_angstrom": [[-3.853, 2.695, -12.811], [-10.868, 2.792, -12.834], [-11.049, 0.004, -12.767], [-3.858, 0.003, -12.687], [-0.7, -0.13, -12.7], [-7.768, -0.151, -12.568], [-0.702, 2.871, -12.572], [-8.195, 2.675, -12.294], [-9.611, -1.683, -11.835], [-2.357, 4.655, -11.012], [-12.195, -1.701, -10.734], [-2.92, 1.544, -10.455], [-6.311, 1.341, -10.532], [-12.503, 1.554, -10.699], [-4.861, 3.576, -10.725], [-9.47, 0.616, -10.336], [-4.759, -0.754, -10.516], [-10.117, 3.154, -10.435], [-7.394, 4.619, -10.237], [-0.828, 0.056, -10.304], [-1.861, 3.342, -8.448], [-11.509, -0.014, -8.394], [-7.652, 0.009, -8.319], [-3.882, -0.078, -8.284], [-5.674, 3.303, -8.315], [-9.548, 3.301, -8.175], [-13.381, 3.278, -8.164], [-1.904, 1.108, -7.522], [-11.475, -2.197, -7.452], [-13.412, 1.029, -7.461], [-3.75, 4.383, -7.45], [-7.596, 4.443, -7.45], [-9.588, 1.054, -7.439], [-5.758, 1.101, -7.45], [-7.693, 4.442, -5.104], [-3.846, 4.442, -5.104], [-5.77, 1.11, -5.104], [0.0, 4.442, -5.104], [-1.923, 1.11, -5.104], [-9.616, 1.11, -5.104], [-11.539, -2.221, -5.104], [-5.77, -1.11, -4.318], [-1.923, 5.552, -4.318], [-3.846, 2.221, -4.318], [-11.539, 2.221, -4.318], [0.0, 2.221, -4.318], [-7.693, 2.221, -4.318], [-9.616, -1.11, -4.318], [-5.77, -1.11, -1.963], [-1.923, 5.552, -1.963], [-3.846, 2.221, -1.963], [-11.539, 2.221, -1.963], [0.0, 2.221, -1.963], [-7.693, 2.221, -1.963], [-9.616, -1.11, -1.963], [-3.846, 0.0, -1.178], [0.0, 6.662, -1.178], [-1.923, 3.331, -1.178], [-9.616, 3.331, -1.178], [-11.539, 0.0, -1.178], [-5.77, 3.331, -1.178], [-7.693, 0.0, -1.178], [-3.846, 0.0, 1.178], [0.0, 6.662, 1.178], [-1.923, 3.331, 1.178], [-9.616, 3.331, 1.178], [-11.539, 0.0, 1.178], [-5.77, 3.331, 1.178], [-7.693, 0.0, 1.178], [-1.923, 1.11, 1.963], [-11.539, -2.221, 1.963], [0.0, 4.442, 1.963], [-7.693, 4.442, 1.963], [-9.616, 1.11, 1.963], [-3.846, 4.442, 1.963], [-5.77, 1.11, 1.963], [-1.923, 1.11, 4.318], [-11.539, -2.221, 4.318], [0.0, 4.442, 4.318], [-7.693, 4.442, 4.318], [-9.616, 1.11, 4.318], [-3.846, 4.442, 4.318], [-5.77, 1.11, 4.318], [0.0, 2.221, 5.104], [-9.616, -1.11, 5.104], [-11.539, 2.221, 5.104], [-5.77, -1.11, 5.104], [-7.693, 2.221, 5.104], [-1.923, 5.552, 5.104], [-3.846, 2.221, 5.104], [-5.769, -1.12, 7.45], [-7.705, 2.21, 7.451], [-3.846, 2.222, 7.46], [-9.627, -1.111, 7.46], [-1.916, 5.545, 7.469], [-11.556, 2.214, 7.47], [-13.464, -1.112, 7.483], [-9.628, 3.326, 8.212], [-7.69, -0.012, 8.211], [-5.786, 3.32, 8.207], [-3.846, -0.004, 8.208], [-1.932, 3.329, 8.261], [-11.538, -0.001, 8.268], [-13.468, 3.331, 8.279], [-5.839, 3.346, 10.542], [-7.654, 0.012, 10.548], [-9.644, 3.354, 10.55], [-3.848, 0.023, 10.545], [-1.971, 3.361, 10.619], [-11.52, 0.029, 10.628], [-0.014, 0.024, 10.651], [-9.529, 1.146, 11.45], [-3.964, 4.475, 11.446], [-5.736, 1.142, 11.466], [-7.753, 4.467, 11.476], [-1.967, 1.141, 11.506], [-11.526, -2.19, 11.517], [-0.017, 4.413, 11.543], [-9.735, 3.297, 13.342], [-3.75, -0.033, 13.338], [-7.336, -0.055, 13.36], [-6.122, 3.28, 13.36], [-0.018, 0.132, 13.417], [-2.667, 3.209, 13.446], [-10.792, -0.12, 13.472], [-13.468, 0.585, 13.941], [-11.693, 1.958, 15.161], [-1.82, 5.282, 15.155], [-8.472, 1.708, 15.192], [-5.127, 5.131, 15.189], [-5.03, 1.569, 15.229], [-8.572, -1.668, 15.216], [-11.79, -1.913, 15.326], [-1.74, 1.4, 15.315], [-13.501, -3.385, 16.966], [-3.421, -0.005, 16.92], [-6.784, 0.019, 16.777], [-10.137, 0.038, 16.747], [-13.512, -0.015, 16.582], [-3.448, 3.362, 16.666], [-6.811, 3.354, 16.728], [-10.104, 3.334, 16.918], [-11.832, 1.571, 18.441], [-1.717, 4.874, 18.434], [-5.086, 4.946, 18.452], [-8.5, -1.597, 18.498], [-11.841, -1.584, 18.414], [-1.708, 1.768, 18.42], [-5.08, 1.737, 18.444], [-8.488, 1.624, 18.511], [-13.51, -3.34, 20.207], [-3.294, 0.001, 20.131], [-6.706, 0.003, 20.067], [-10.195, 0.001, 20.218], [-13.472, -0.001, 20.106], [-3.408, 3.334, 20.151], [-6.843, 3.344, 20.06], [-10.292, 3.336, 20.164], [-12.051, 1.564, 22.029], [-1.547, 4.84, 21.91], [-5.16, 4.995, 21.722], [-8.426, -1.642, 21.698], [-12.036, -1.568, 22.028], [-1.544, 1.797, 21.859], [-5.164, 1.678, 21.702], [-8.425, 1.672, 21.657], [-13.704, -3.327, 23.628], [-3.464, -0.016, 23.199], [-6.947, 0.041, 23.417], [-10.139, 0.019, 23.466], [-13.534, -0.063, 24.245], [-3.386, 3.28, 23.349], [-6.713, 3.363, 23.407], [-10.026, 3.329, 23.288]]}, "structure_relaxed_in_r2scan": {"lattice_angstrom": [[0.0, 6.662, 0.0], [-13.463, -3.331, 0.0], [5.736, -1.315, 37.794]], "species": ["Zn", "Zn", "Zn", "Zn", "Zn", "Zn", "Zn", "Zn", "Si", "Sc", "Sc", "Sc", "Sc", "Sc", "Si", "Sc", "Si", "Si", "Sc", "Si", "Si", "Si", "Si", "Si", "Si", "Si", "Si", "Si", "Si", "Si", "Si", "Si", "Si", "Si", "Si", "Si", "Si", "Si", "Si", "Si", "Si", "Si", "Si", "Si", "Si", "Si", "Si", "Si", "Si", "Si", "Si", "Si", "Si", "Si", "Si", "Si", "Si", "Si", "Si", "Si", "Si", "Si", "Si", "Si", "Si", "Si", "Si", "Si", "Si", "Si", "Si", "Si", "Si", "Si", "Si", "Si", "Si", "Si", "Si", "Si", "Si", "Si", "Si", "Si", "Si", "Si", "Si", "Si", "Si", "Si", "Si", "Si", "Si", "Si", "Si", "Si", "Si", "Si", "Si", "Si", "Si", "Si", "Si", "Si", "Si", "Si", "Si", "Si", "Si", "Si", "Si", "Si", "Si", "Si", "Si", "Si", "Si", "Si", "Sc", "Sc", "Sc", "Sc", "Sc", "Sc", "Sc", "Zn", "Zn", "Zn", "Zn", "Zn", "Zn", "Zn", "Zn", "Zn", "Sc", "Sc", "Sc", "Sc", "Sc", "Sc", "Sc", "Sc", "Zn", "Zn", "Zn", "Zn", "Zn", "Zn", "Zn", "Zn", "Sc", "Sc", "Sc", "Sc", "Sc", "Sc", "Sc", "Sc", "Zn", "Zn", "Zn", "Zn", "Zn", "Zn", "Zn", "Zn", "Sc", "Sc", "Sc", "Sc", "Sc", "Sc", "Sc", "Sc"], "cartesian_positions_angstrom": [[-3.832, 2.71, -12.837], [-10.836, 2.784, -12.893], [-10.99, -0.035, -12.836], [-3.828, -0.018, -12.696], [-0.669, -0.05, -12.676], [-7.738, -0.166, -12.534], [-0.684, 2.832, -12.685], [-8.126, 2.651, -12.321], [-9.574, -1.672, -11.844], [-2.3, 4.602, -11.113], [-12.276, -1.729, -10.857], [-2.804, 1.504, -10.54], [-6.236, 1.285, -10.492], [-12.444, 1.487, -10.87], [-4.797, 3.523, -10.721], [-9.424, 0.651, -10.358], [-4.684, -0.809, -10.541], [-10.142, 3.189, -10.453], [-7.349, 4.607, -10.258], [-0.782, -0.102, -10.257], [-1.876, 3.357, -8.47], [-11.534, -0.002, -8.425], [-7.657, -0.001, -8.301], [-3.891, -0.043, -8.309], [-5.696, 3.312, -8.314], [-9.561, 3.31, -8.188], [-13.418, 3.295, -8.111], [-1.92, 1.133, -7.49], [-11.481, -2.191, -7.459], [-13.437, 1.031, -7.455], [-3.772, 4.396, -7.463], [-7.615, 4.428, -7.434], [-9.607, 1.051, -7.445], [-5.768, 1.106, -7.444], [-7.693, 4.442, -5.104], [-3.846, 4.442, -5.104], [-5.77, 1.11, -5.104], [0.0, 4.442, -5.104], [-1.923, 1.11, -5.104], [-9.616, 1.11, -5.104], [-11.539, -2.221, -5.104], [-5.77, -1.11, -4.318], [-1.923, 5.552, -4.318], [-3.846, 2.221, -4.318], [-11.539, 2.221, -4.318], [0.0, 2.221, -4.318], [-7.693, 2.221, -4.318], [-9.616, -1.11, -4.318], [-5.77, -1.11, -1.963], [-1.923, 5.552, -1.963], [-3.846, 2.221, -1.963], [-11.539, 2.221, -1.963], [0.0, 2.221, -1.963], [-7.693, 2.221, -1.963], [-9.616, -1.11, -1.963], [-3.846, 0.0, -1.178], [0.0, 6.662, -1.178], [-1.923, 3.331, -1.178], [-9.616, 3.331, -1.178], [-11.539, 0.0, -1.178], [-5.77, 3.331, -1.178], [-7.693, 0.0, -1.178], [-3.846, 0.0, 1.178], [0.0, 6.662, 1.178], [-1.923, 3.331, 1.178], [-9.616, 3.331, 1.178], [-11.539, 0.0, 1.178], [-5.77, 3.331, 1.178], [-7.693, 0.0, 1.178], [-1.923, 1.11, 1.963], [-11.539, -2.221, 1.963], [0.0, 4.442, 1.963], [-7.693, 4.442, 1.963], [-9.616, 1.11, 1.963], [-3.846, 4.442, 1.963], [-5.77, 1.11, 1.963], [-1.923, 1.11, 4.318], [-11.539, -2.221, 4.318], [0.0, 4.442, 4.318], [-7.693, 4.442, 4.318], [-9.616, 1.11, 4.318], [-3.846, 4.442, 4.318], [-5.77, 1.11, 4.318], [0.0, 2.221, 5.104], [-9.616, -1.11, 5.104], [-11.539, 2.221, 5.104], [-5.77, -1.11, 5.104], [-7.693, 2.221, 5.104], [-1.923, 5.552, 5.104], [-3.846, 2.221, 5.104], [-5.771, -1.121, 7.448], [-7.704, 2.21, 7.449], [-3.846, 2.222, 7.459], [-9.626, -1.111, 7.46], [-1.918, 5.55, 7.47], [-11.555, 2.216, 7.471], [-13.468, -1.111, 7.482], [-9.626, 3.324, 8.217], [-7.689, -0.015, 8.212], [-5.786, 3.316, 8.21], [-3.85, -0.006, 8.214], [-1.932, 3.329, 8.261], [-11.541, -0.004, 8.263], [-13.467, 3.329, 8.287], [-5.846, 3.342, 10.537], [-7.649, 0.011, 10.54], [-9.628, 3.355, 10.55], [-3.862, 0.018, 10.547], [-1.968, 3.354, 10.612], [-11.524, 0.025, 10.615], [-0.012, 0.013, 10.658], [-9.522, 1.14, 11.439], [-3.973, 4.468, 11.444], [-5.738, 1.139, 11.478], [-7.75, 4.475, 11.488], [-1.982, 1.132, 11.503], [-11.508, -2.196, 11.507], [-0.016, 4.395, 11.559], [-9.727, 3.319, 13.334], [-3.779, -0.015, 13.334], [-7.397, -0.045, 13.341], [-6.071, 3.298, 13.328], [-0.026, 0.103, 13.404], [-2.652, 3.211, 13.419], [-10.828, -0.115, 13.432], [-13.477, 0.58, 13.968], [-11.704, 1.956, 15.162], [-1.811, 5.28, 15.157], [-8.474, 1.734, 15.19], [-5.096, 5.119, 15.193], [-5.013, 1.602, 15.234], [-8.568, -1.672, 15.218], [-11.845, -1.881, 15.335], [-1.67, 1.444, 15.326], [-13.498, -3.391, 17.019], [-3.394, 0.009, 16.922], [-6.773, 0.024, 16.777], [-10.137, 0.051, 16.726], [-13.501, 0.003, 16.636], [-3.416, 3.368, 16.694], [-6.814, 3.352, 16.742], [-10.119, 3.342, 16.93], [-11.823, 1.556, 18.454], [-1.714, 4.851, 18.457], [-5.066, 4.948, 18.454], [-8.515, -1.579, 18.482], [-11.831, -1.563, 18.408], [-1.703, 1.795, 18.439], [-5.064, 1.745, 18.436], [-8.5, 1.617, 18.517], [-13.5, -3.341, 20.205], [-3.294, -0.001, 20.113], [-6.7, 0.01, 20.039], [-10.193, 0.003, 20.193], [-13.466, -0.007, 20.13], [-3.42, 3.34, 20.152], [-6.848, 3.36, 20.032], [-10.286, 3.339, 20.156], [-12.049, 1.559, 22.006], [-1.544, 4.834, 21.883], [-5.164, 5.022, 21.691], [-8.413, -1.627, 21.684], [-12.025, -1.564, 22.03], [-1.546, 1.792, 21.855], [-5.162, 1.653, 21.698], [-8.418, 1.668, 21.622], [-13.674, -3.338, 23.614], [-3.442, -0.02, 23.194], [-6.948, 0.051, 23.403], [-10.117, 0.046, 23.448], [-13.555, -0.079, 24.233], [-3.39, 3.279, 23.346], [-6.726, 3.355, 23.34], [-10.011, 3.333, 23.292]]}}], "notes_on_the_results": {"notes": ["in 3 of its 4 cells the two crystals have mixed, so the interface isn't abrupt: the barrier there is that of the mixed layer found, and not of the contact's own crystal and face, and the interface energy includes the heat of that reaction, as far as this thin cell and short search let it go", "the search could add or remove atoms at the chemical potentials given, as if from a reservoir, and the interface energy includes what that gained; had the two crystals been their only source, with pure elements left over, the same cells would give 0.28 J/m², or less if those elements reacted in turn"]}, "run_times": ["structure search with the learned potential PET-MAD, 8 runs (93 to 184 atoms): 505 to 976 s each on 16 vCPUs (AMD EPYC, Intel Xeon).", "r²SCAN relaxation in our DFT code, 4 runs (93 to 174 atoms): 65 to 212 s each on 16 vCPUs (AMD EPYC, Intel Xeon).", "r²SCAN single point in our DFT code (93 atoms): 243 s on 16 vCPUs (AMD EPYC).", "r²SCAN single point in our DFT code, 3 runs (128 to 174 atoms): 134 to 293 s each on 16 vCPUs (AMD EPYC, Intel Xeon)."]}